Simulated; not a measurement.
{"formula": "CoRh2InB", "space_group": "P4/mmm", "property": "electric field gradients and quadrupole couplings", "method": {"name": "r²SCAN", "program": "dft", "known_error": "In our tests on 74 crystals, none a known magnet or with a U, 83 quadrupole couplings lay typically 10% from the measured ones, but small ones can be far off, and in four salts with nearly degenerate d orbitals Fe's Mössbauer splittings were mostly 1.6 to 3 times too large."}, "notes": ["The gradients are for atoms at rest. Vzz is the tensor's principal value of largest size. A coupling is the size of eQVzz/h, for the isotope's tabulated quadrupole moment Q (Stone, IAEA, INDC(NDS)-0833, 2021).", "Spin–orbit coupling is left out, which can move the gradients at and beside In. In our tests it moved some heavy elements' by next to nothing, and Bi's in Bi₂Se₃ by over half.", "The remaining notes are on the crystal's structure and ground state.", "r²SCAN puts the magnetic metals Cr, Fe and Co too low in energy beside many of their compounds, so one that has been made can seem unstable, most of all where that element is among its competing phases.", "r²SCAN can give a metal moments that are too large, or that the real one lacks, and can choose the wrong order."], "caution": "Some of these results are doubtful; see the notes after them.", "structure": {"cell": {"a": 4.103, "c": 3.945}, "sites": [["Co", "1a", 0, 0, 0], ["Rh", "2e", 0, 0.5, 0.5], ["In", "1c", 0.5, 0.5, 0], ["B", "1b", 0, 0, 0.5]], "relaxed_in": "r²SCAN", "starting_structure": "a calculated one from the Alexandria database"}, "values": {"sites": {"Co": {"Vzz_1e21_V_per_m2": -9.65, "asymmetry": 0.08, "isotope": "59Co", "quadrupole_coupling_size_MHz": 98.0, "highest_NQR_line_MHz": 21.0}, "Rh": {"Vzz_1e21_V_per_m2": -4.69, "asymmetry": 0.1}, "In": {"Vzz_1e21_V_per_m2": -3.53, "asymmetry": 0.07, "Vzz_axis": "along c", "isotope": "115In", "quadrupole_coupling_size_MHz": 65.8, "highest_NQR_line_MHz": 11.0}, "B": {"Vzz_1e21_V_per_m2": 0.11, "asymmetry": 0.77, "isotope": "11B", "quadrupole_coupling_size_MHz": 0.111, "highest_NQR_line_MHz": 0.061}}}, "ground_state": {"method": "r²SCAN", "program": "dft", "energy_above_hull_meV_per_atom": 68, "magnetic_order": "ferrimagnetic", "kind_of_order_is_decided_in_this_method": false}, "notes_on_the_results": {"notes": ["By Löwdin's projections, In's p orbital along the axis of Vzz holds 0.72 electrons, and the two across it 0.73 each on average. These counts move charge from anions to cations, so they compare only between sites with like neighbours, and to about 0.03 electron. In our tests an imbalance of under 0.2 electron followed the gradient poorly.", "At Co, Rh and B, a coarser mesh of k-points may change the gradient by up to a quarter, or by 0.04 × 10²¹ V/m² where it is small.", "The gradients are those of the magnetic state, whose order, uneven filling of the orbitals or slight distortion can give a site a gradient or an asymmetry that the structure's symmetry forbids. Where it makes a site's atoms differ, the largest is given. Vzz runs from −9.65 to −7.67 at Co, from −4.69 to −3.94 at Rh and from +0.04 to +0.11 at B. An NQR line leaves out the hyperfine field of that order, which would split it.", "The remaining notes are on the crystal's structure and ground state.", "In its magnetic order, a distortion shifts atoms by up to 0.01 Å, which is averaged out in the structure that is given."]}, "run_times": {"this_property": ["r²SCAN single point with electric field gradients, 2 runs (10 atoms, spin-polarised): 2.0 min (1,452 k-points) and 4.3 min (2,940 k-points) on 16 vCPUs (Intel Xeon).", "r²SCAN single point (10 atoms, 648 k-points, spin-polarised): 60 s on 16 vCPUs (Intel Xeon).", "Together these used 1.9 vCPU-hours."]}}